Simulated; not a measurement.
{"formula": "ZnSe2O5", "space_group": "Pbcn", "property": "point defect", "of": {"defect": "Li on Zn's site"}, "method": {"name": "DD-RSH-CAM supercell at one k-point, with the atoms held where r²SCAN left them after a search in PBEsol, and corrected for its size", "program": "VASP 6.6.1, with our DFT code for the band gap and the permittivities, and pydefect 0.10.1 for the correction", "known_error": "Four deep acceptors' levels were 0.4 to 1.2 eV deeper than measured."}, "notes": ["Charges from +1 to −1 were calculated, in a supercell of 128 atoms whose images lie 12.5 Å apart. There, at one mean-value k-point, away from Γ, VASP relaxed ten defect structures with PBEsol, and then, with r²SCAN, the best at each charge that the defect held. A relaxation stops, often at its first step in the second functional, once it is predicted to gain under 4 meV more in the first or 8 meV in the second, and that gain is counted. One that runs out of steps may have up to 50 meV left. The size correction (after Kumagai and Oba) uses a static permittivity of 9.5 to 15.0 by axis.", "The remaining notes are on the crystal's structure and ground state.", "The gap in r²SCAN is typically 20 to 30% too narrow, by our tests."], "caution": "Some of these results are doubtful; see the notes after them.", "values": {"stable_charges": null, "transition_levels": null}, "structure": {"cell": {"a": 6.801, "b": 10.436, "c": 6.055}, "sites": [["Zn", "4c", 0, 0.0597, 0.25], ["Se", "8d", 0.1319, 0.3453, 0.0296], ["O", "4c", 0, 0.4309, 0.25], ["O", "8d", 0.1579, 0.0668, 0.5448], ["O", "8d", 0.1951, 0.2097, 0.1569]], "relaxed_in": "r²SCAN", "starting_structure": "a calculated one from the Materials Project"}, "ground_state": {"method": "r²SCAN", "program": "our DFT code", "energy_above_hull_meV_per_atom": 0, "magnetic_order": "none"}, "notes_on_the_results": {"notes": ["VASP then ran DD-RSH-CAM on three of the defect's structures and on the perfect cell, with the atoms held. Those are the states that were stable in r²SCAN or might become so, and the hybrid hasn't tested any other charge. The valence-band top is the perfect cell's highest level, moved by r²SCAN's step from its k-point to the true top, and the gap of 5.6 eV is DD-RSH-CAM's by our DFT code. DD-RSH-CAM's share of exact exchange falls from 100% at short range to 26% at long range, which is the inverse of the crystal's electronic permittivity, and is half way between at 0.4 Å.", "Its levels in DD-RSH-CAM aren't settled, since at a charge of 0 a carrier has a wide orbital, which in so small a cell gains up to 0.4 eV too much by exchange with itself.", "Counting from the valence-band top, the study from r²SCAN's energies, in HSE06's gap of 4.4 eV, has (0/−1) not settled.", "These further numbers aren't settled. By DD-RSH-CAM's own states, at +1, 0 and −1, (0/−1) lies 0.63 eV above the valence-band top. The energy of a hole in a wide orbital depends on the cell. At its one k-point, the perfect crystal's highest filled level lies 0.06 eV below the valence-band top, and the hole gains up to 0.38 eV by exchange with itself."]}, "run_times": {"this_property": ["Our DFT code, r²SCAN DFPT permittivity and Born charges with their ground state (32 atoms, 24 k-points, further k-points of its own for the field's response): 30 s on 16 vCPUs (AMD EPYC).", "Our DFT code, RPA@r²SCAN dielectric matrix at one q-point with its ground state (32 atoms, 2 k-points, 1,793 empty bands, 150 eV screening cutoff): 82 s on 16 vCPUs (AMD EPYC).", "Our DFT code, DD-RSH-CAM single point (32 atoms, 18 k-points): 3.9 min on 16 vCPUs (AMD EPYC).", "Our DFT code, DD-RSH-CAM's screened stand-in single point with band energies (32 atoms, 18 k-points, bands at 1 k-point): 3.2 min on 16 vCPUs (AMD EPYC).", "Our DFT code, r²SCAN single point (32 atoms, 24 k-points): 18 s on 4 vCPUs (AMD EPYC).", "Our DFT code, HSE06 single point with band energies (32 atoms, 18 k-points, bands at 1 k-point): 2.3 min on 16 vCPUs (AMD EPYC).", "Our DFT code, r²SCAN single point with band energies (32 atoms, 75 k-points, bands at 4 k-points): 12 s on 16 vCPUs (AMD EPYC).", "Our DFT code, r²SCAN DFPT Γ-point phonons, permittivity and Born charges with their ground state (32 atoms, 24 k-points, further k-points of its own for the field's response): 1.7 min on 16 vCPUs (AMD EPYC).", "pydefect, finite-size charge corrections, 19 runs: 2 to 7 s each on 4 vCPUs (AMD EPYC), summing to 57 s.", "Its runs, timed or not, include those on the perfect crystal, and the semilocal search for the defect's structures."]}}